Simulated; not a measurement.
{"formula": "C11H10Cu2I2N2S", "space_group": "P-1", "property": "point defect", "of": {"defect": "N vacancy", "site": ["N", "2i", 0.1274, 0.4238, 0.3769]}, "method": {"name": "DD-RSH-CAM supercell at one k-point, with the atoms held where r²SCAN+rVV10 left them after a search in PBEsol, and corrected for its size", "program": "VASP 6.6.1, with our DFT code for the band gap and the permittivities, and pydefect 0.10.1 for the correction", "known_error": "Seven anion vacancies' levels were 0.2 eV from measured ones on average."}, "notes": ["Charges from +3 to −1 were calculated, in a supercell of 112 atoms whose images lie 9.2 Å apart. There, at one mean-value k-point, away from Γ, VASP relaxed twelve defect structures with PBEsol, and then, with r²SCAN+rVV10, the best at each charge that the defect held. A relaxation stops, often at its first step in the second functional, once it is predicted to gain under 4 meV more in the first or 8 meV in the second, and that gain is counted. One that runs out of steps may have up to 50 meV left. The size correction (after Kumagai and Oba) uses a static permittivity of 3.7 to 5.1 by axis. Of two sites it is on the one that is lowest at a charge of +1, by 0.28 eV in PBEsol. Its other charges were started only there, and on another site its levels may differ.", "Only the nearest neighbours are listed, so longer bonds may be left out.", "The remaining notes are on the crystal's structure and ground state.", "r²SCAN binds monovalent Cu in halides too weakly against divalent Cu and the metal, by 0.3 to 0.5 eV for each Cu atom in our tests against measurement. So it makes the real CuCl, CuBr and CuI unstable, and halides with less Cu too stable.", "r²SCAN+rVV10 puts Cu's and Ag's filled d levels too high, so such a compound's gap is typically 0.6 to 1.1 eV too narrow, and can close."], "caution": "Some of these results are doubtful; see the notes after them.", "structure": {"cell": {"a": 7.62, "b": 8.358, "c": 11.757, "alpha": 93.45, "beta": 91.34, "gamma": 109.84}, "sites": [["N", "2i", 0.1274, 0.4238, 0.3769], ["N", "2i", 0.2003, 0.22, 0.1219], ["H", "2i", 0.0173, 0.297, 0.0259], ["H", "2i", 0.0209, 0.1927, 0.4487], ["H", "2i", 0.0929, 0.888, 0.2863], ["H", "2i", 0.1167, 0.3822, 0.7706], ["H", "2i", 0.2057, 0.6509, 0.2997], ["H", "2i", 0.2273, 0.1561, 0.7989], ["H", "2i", 0.2631, 0.9471, 0.9321], ["H", "2i", 0.3068, 0.856, 0.6078], ["H", "2i", 0.4131, 0.0735, 0.3179], ["H", "2i", 0.4937, 0.0875, 0.1757], ["Cu", "2i", 0.3916, 0.4476, 0.4122], ["Cu", "2i", 0.4302, 0.4095, 0.0804], ["C", "2i", 0.0155, 0.715, 0.5991], ["C", "2i", 0.0283, 0.2005, 0.0805], ["C", "2i", 0.0704, 0.9719, 0.2251], ["C", "2i", 0.0872, 0.541, 0.3181], ["C", "2i", 0.092, 0.4769, 0.7199], ["C", "2i", 0.1064, 0.0512, 0.8212], ["C", "2i", 0.1275, 0.9344, 0.8945], ["C", "2i", 0.1994, 0.7423, 0.6319], ["C", "2i", 0.2212, 0.1073, 0.1936], ["C", "2i", 0.239, 0.6212, 0.6943], ["C", "2i", 0.4156, 0.1348, 0.2383], ["S", "2i", 0.4671, 0.6352, 0.7374], ["I", "2i", 0.3738, 0.6939, 0.0658], ["I", "2i", 0.3974, 0.2275, 0.563]], "relaxed_in": "r²SCAN+rVV10", "starting_structure": "a measured one from the Crystallography Open Database"}, "values": {"host_band_gap_eV": 4.33, "stable_charges": [0, -1], "transition_levels": [{"charges": "0/-1", "above_valence_band_eV": null, "below_conduction_band_eV": null}]}, "ground_state": {"method": "r²SCAN+rVV10", "program": "our DFT code", "energy_above_hull_meV_per_atom": 224, "magnetic_order": "none"}, "notes_on_the_results": {"notes": ["VASP then ran DD-RSH-CAM on two of the defect's structures and on the perfect cell, with the atoms held. Those are the states that were stable in r²SCAN or might become so, and the hybrid hasn't tested any other charge. The valence-band top is the perfect cell's highest level, moved by r²SCAN's step from its k-point to the true top, and the gap of 4.3 eV is DD-RSH-CAM's by our DFT code. These values leave out spin–orbit coupling, which narrows the ground state's gap by 0.04 eV. DD-RSH-CAM's share of exact exchange falls from 100% at short range to 26% at long range, which is the inverse of the crystal's electronic permittivity, and is half way between at 0.4 Å. In our tests DD-RSH-CAM gives Cu₂O its measured gap, but makes those of CuCl, CuBr and CuI 0.5 to 0.8 eV too wide.", "A carrier that is widely spread in r²SCAN isn't shown to be localised in the hybrid. In so small a cell its exchange with itself and the size correction then make its level too deep, so that isn't settled. In our tests such acceptors came out 0.15 to 0.35 eV deeper than measured.", "As the Fermi level rises through the gap, the defect's charge goes from 0 to −1. (0/−1) isn't settled, and came out 2.63 eV above the valence-band top and 1.71 eV below the conduction-band bottom. No positive state was found to be stable in the gap.", "Counting from the valence-band top, the study from r²SCAN+rVV10's energies, in HSE06's gap of 2.8 eV, has (0/−1) at 0.91 eV. That puts (0/−1) 1.87 eV below HSE06's conduction-band bottom. Not all of that study's levels are settled.", "At a charge of 0, with one unpaired electron and 76% of the atoms' spin on three C, one H atom nearby moves 1.1 Å towards the site, and then has 1 C at 1.08 Å, and two C have formed a bond of 1.45 Å. At a charge of −1, one H atom nearby moves 1.4 Å towards the site, and then has 1 C at 1.09 Å, while 2 other H atoms move 0.7 Å, and two C have formed a bond of 1.42 Å.", "At a charge of 0, DD-RSH-CAM leaves a force of 1.6 eV/Å, net of any in the perfect cell, on an atom, so that state might gain up to some tenths of an eV by relaxing."]}, "run_times": {"this_property": ["Our DFT code, r²SCAN DFPT permittivity and Born charges with their ground state (56 atoms, 24 k-points, further k-points of its own for the field's response): 7.6 min on 16 vCPUs (Intel Xeon).", "Our DFT code, RPA@r²SCAN dielectric matrix at one q-point with its ground state (56 atoms, 1 k-point, 2,930 empty bands, 100 eV screening cutoff): 3.3 min on 16 vCPUs (Intel Xeon).", "Our DFT code, DD-RSH-CAM single point (56 atoms, 18 k-points): 7.1 min on 32 vCPUs (Intel Xeon).", "Our DFT code, DD-RSH-CAM's screened stand-in single point with band energies (56 atoms, 18 k-points, bands at 3 k-points): 12 min on 32 vCPUs (Intel Xeon).", "Our DFT code, r²SCAN single point, 2 runs (56 atoms): 11 s (18 k-points) and 24 s (60 k-points) on 16 vCPUs (AMD EPYC).", "Our DFT code, r²SCAN single point with band energies, 3 runs (56 atoms): from 30 s (18 k-points, bands at 64 k-points) to 48 s (32 k-points, bands at 4 k-points) on 16 vCPUs, summing to 1.8 min.", "Our DFT code, HSE06 single point with band energies (56 atoms, 18 k-points, bands at 3 k-points): 7.6 min on 32 vCPUs (Intel Xeon).", "Our DFT code, r²SCAN DFPT Γ-point phonons, permittivity and Born charges with their ground state (56 atoms, 24 k-points, further k-points of its own for the field's response): 13 min on 16 vCPUs (Intel Xeon).", "pydefect, finite-size charge corrections, 12 runs: 2 to 3 s each on 4 vCPUs (AMD EPYC), summing to 29 s.", "Its runs, timed or not, include those on the perfect crystal, and the semilocal search for the defect's structures."]}}